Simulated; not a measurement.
{"formula": "Na2CaPbCl6", "space_group": "R3", "property": "spin–orbit splittings at the band edges", "method": {"name": "r²SCAN with spin–orbit coupling", "program": "dft", "known_error": "In our tests on 11 semiconductors with no atom heavier than tellurium, r²SCAN's split-off energies were typically 5% under the measured ones (in Carrier and Wei, arXiv:cond-mat/0403409), while its gaps are usually too narrow, and its spin splittings have had only one test against measurement (Sakano et al., arXiv:1205.3005)."}, "notes": ["The bands, and so the gap, were made self-consistent with spin–orbit coupling, with no atom moved.", "The ground state's gap with the coupling is from another run, whose band edges were sought in another way.", "Coordinates of k are in the reciprocal axes of the conventional cell.", "The remaining notes are on the crystal's structure and ground state.", "Without spin–orbit coupling, the gap in r²SCAN+rVV10 of a halide of Tl or Pb is typically about 10% too narrow.", "With spin–orbit coupling a gap in r²SCAN+rVV10 is usually too narrow, so it needn't be nearer the real one than the gap without."], "structure": {"cell": {"a": 7.03, "c": 18.777}, "sites": [["Na", "3a", 0, 0, 0], ["Na", "3a", 0, 0, 0.4954], ["Ca", "3a", 0, 0, 0.6953], ["Pb", "3a", 0, 0, 0.2001], ["Cl", "9b", 0.0195, 0.3053, 0.5986], ["Cl", "9b", 0.0245, 0.6704, 0.7631]], "relaxed_in": "r²SCAN+rVV10", "starting_structure": "a calculated one from the Alexandria database"}, "values": {"r²SCAN_gap_without_the_coupling_eV": 4.78, "r²SCAN_gap_with_the_coupling_eV": 4.03, "valence_top_at": "zone-boundary point k = (0, 0, 1.5)", "conduction_bottom_at": "near k = (0, 0.11, 1.31)", "valence_spin_splitting_meV": 0, "valence_spin_splitting_coefficient_α_eV_Å": "under 0.05", "conduction_spin_splitting_meV": 83, "conduction_spin_splitting_coefficient_α_eV_Å": 0.37}, "ground_state": {"method": "r²SCAN+rVV10", "program": "dft", "energy_above_hull_meV_per_atom": 32, "magnetic_order": "none"}, "notes_on_the_results": {"notes": ["Without the coupling, the conduction edge at the zone-boundary point k = (0, 0, 1.5) has three levels within 665 meV. With it, the second pair of levels there lies 1.36 eV higher than the first, and the third 1.76 eV higher. The closest fit to one threefold level has a split-off energy of 1.45 eV. That doesn't count as a value, since levels so far apart may be unrelated, and fit by chance.", "Without the coupling, the valence edge isn't a threefold level that lies clear of the other bands, so it gets no split-off energy.", "Spins at the valence edge: the band's two branches lie within 1 meV of each other. Near the zone-boundary point k = (0, 0, 1.5) they have no splitting that is linear in k, or one with a coefficient under 0.05 eV Å. The fit gives about 0.024, which is too small to be resolved here.", "Spins at the conduction edge: the band's two branches lie 83 meV apart. The edge lies 0.132 Å⁻¹ from the zone-boundary point k = (0, 0, 1.5), where time reversal makes them meet, and 20 meV lower than the band there. Near that point they part by 2αk, with a linear coefficient α of 0.37 eV Å across [0 0 1] and 0.23 along it. The spins circle round the point at right angles to k, in Rashba's pattern. Their component along any one axis makes up at most 50% of their squared length, with each direction of k weighted by its splitting squared. But the spin–orbit field that splits the branches keeps less to one axis than the spins do, since they follow it more fully along some axes than along others. The field's share, which is the largest α² over the sum of α² along α's three principal axes, is 42%, and counts as the overall share. Rashba's pattern makes up 91% of the spins' squared length, with the same weights."]}, "run_times": {"this_property": ["r²SCAN single point, 2 runs (10 atoms): 6 s (50 k-points) and 11 s (162 k-points) on 4 vCPUs (AMD EPYC).", "r²SCAN single point with band energies, 2 runs (10 atoms, 50 k-points): 7 s (bands at 3 k-points) and 13 s (bands at 40 k-points) on 4 vCPUs (AMD EPYC).", "r²SCAN+SOC single point with band energies (10 atoms, 50 k-points, with a search for the band edges over many further k-points): 14 s on 16 vCPUs (AMD EPYC).", "Together these used 6.2 vCPU-minutes."]}}